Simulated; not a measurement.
{"formula": "Mn2FeF8", "space_group": "I-42m", "property": "optical response and colour of a metal", "method": {"name": "r²SCAN+U (U = 1.7 eV on Mn and 2.5 eV on Fe)", "program": "dft", "known_error": "In our tests on 21 metals, its reflectance near 633 nm missed the measured one by 4 percentage points in the median, but by 19 to 28 in copper, TiN and AuAl₂, and in an earlier test by 38 in VN."}, "notes": ["The spectrum is that of independent particles, without local fields or spin–orbit coupling. The free electrons' damping isn't calculated, but taken as 0.1 eV. The transitions between bands are smeared by 0.1 eV, and their lifetimes, which would smooth peaks and dips, are left out.", "A reflectance is a flat surface's at normal incidence, and the colour is that of its mirror reflection in daylight. They and ε are means over polarisations. The film is free-standing and has that mean ε, and the sunlight is AM1.5G. The sphere is far smaller than the wavelength, and a value for a range is a mean over photon energy. The dip is the lowest clear local minimum from 390 to 750 nm, and its place is only rough.", "These are the figures of the magnetic order that is given, and can change much with that order. The plasma energy and colour can be far off if the moments are false.", "The lowest plasmon is taken as the first energy at which ε₁ rises through zero with an ε₂ under 2, or under 5 if that zero is sharp. The strongest peak of energy loss can lie far higher.", "The remaining notes are on the crystal's structure and ground state.", "r²SCAN+U can choose the wrong magnetic order, or give one to a crystal that really has none."], "caution": "The crystal's structure or ground state is in some doubt; see the notes after the results.", "values": {"unscreened_plasma_energy_of_free_electrons_eV": 1.37, "least_unscreened_plasma_energy_over_polarisations_eV": 0.17, "polarisation_of_plasmon_and_onset": "across c", "lowest_plasmon_eV": 0.89, "interband_onset_eV": null, "width_of_clear_window_above_plasmon_eV": 0.16, "reflectance_percent": {"450 nm": 12, "550 nm": 6, "633 nm": 3, "650 nm": 4}, "permittivity_at_633_nm": {"ε1": 1.8, "ε2": 0.66}, "dip_in_reflectance": {"wavelength_nm": 630, "reflectance_percent": 3}, "interband_ε2": {"0.5 eV": 1.6, "0.75 eV": 1.1, "1 eV": 1.1, "1.25 eV": 1.3, "1.5 eV": 2.3, "2 eV": 0.53, "3 eV": 1.7, "5 eV": 0.97}, "colour_CIELAB": {"L*": 31, "a*": -8, "b*": -17, "C*": 19}, "sunlight_absorbed_by_an_opaque_piece_percent": 87, "daylight_through_a_10_nm_film_percent": 94, "width_of_hyperbolic_range_eV": 0.47, "absorption_of_a_small_sphere_in_water_um2_per_um3": {"400 to 700 nm": 8.3, "700 to 1350 nm": 7.5}, "mean_interband_ε2_from_800_to_2500_nm": 1.5}, "structure": {"cell": {"a": 4.714, "c": 11.125}, "sites": [["Mn", "4e", 0, 0, 0.3243], ["Fe", "2a", 0, 0, 0], ["F", "8i", 0.2086, 0.2086, 0.185], ["F", "8i", 0.2372, 0.2372, 0.4385]], "relaxed_in": "r²SCAN+U (U = 1.7 eV on Mn and 2.5 eV on Fe)", "starting_structure": "a calculated one from the Open Quantum Materials Database"}, "ground_state": {"method": "r²SCAN+U", "program": "dft", "energy_above_hull_meV_per_atom": 66, "magnetic_order": "ferrimagnetic", "kind_of_order_is_decided_in_this_method": false}, "notes_on_the_results": {"notes": ["The free electrons' plasma energy is 1.37 eV (1.7 across c and 0.2 along c). The plasmon is given for light polarised across c, where the crystal conducts best. With the transitions between bands, the lowest plasmon lies at 0.89 eV, where that polarisation's ε₁ rises through zero and ε₂, with the free electrons' part, is 1.1. By axis, the lowest plasmons are: 0.89 eV across c and none under 8 eV along c.", "Up to 8 eV, the mean ε₂ of the transitions between bands has local peaks of 2.6 at 1.4 eV, 2.0 at 2.8 eV, 1.4 at 3.7 eV and 1.4 at 5.2 eV. For light polarised across c, the ε₂ of the transitions between bands is already over 1 at 0.3 eV, the lowest energy that is looked at, so no onset is given. But it falls under 1 higher up. Counting only energies below 5 eV, it stays there longest from 1.71 eV, and that stretch ends at 2.43 eV. It stays under 1 from the plasmon up to 1.04 eV, which is a clear window of 0.16 eV.", "Between 0.5 and 5 eV, a small sphere of it in water absorbs with its most prominent peak at 0.67 eV, where its cross-section for each volume is 27 μm² per μm³ and ε is −3.3 + 1.8i for the polarisation that absorbs most. The sphere's plasmon needs ε₁ near −3.5 and a small ε₂.", "From 0.3 eV, the lowest energy that is looked at, to 0.77 eV the crystal is hyperbolic: ε₁ is negative for one polarisation and positive for another, and in both larger in size than ε₂. The loss matters least at 0.68 eV, where ε is −3.1 + 1.8i across c and 3.2 + 1.8i along c. Its upper end is set by the negative ε₁, and just beyond it ε is −1.3 + 1.4i across c.", "The remaining notes are on the crystal's structure and ground state.", "The ground state's Fermi level lies about 0.5 eV below a gap of about 0.9 eV, with 1 hole between them for every 11 atoms.", "The crystal comes out as a metal with its U, which suits insulators: a U favours moments, and an order of charges or orbitals that would open a gap can be missed."]}, "run_times": {"this_property": ["r²SCAN+U single point with independent-particle optics (11 atoms, 864 k-points, 110 bands, k·p interpolation between the k-points, spin-polarised): 46 s on 16 vCPUs (AMD EPYC)."]}}